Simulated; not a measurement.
{"formula": "CuRh3O6", "space_group": "Cmmm", "property": "electric field gradients and quadrupole couplings", "method": {"name": "r²SCAN+U (U = 3 eV on Cu)", "program": "dft", "known_error": "In our tests on 74 crystals, none a known magnet or with a U, 83 quadrupole couplings lay typically 10% from the measured ones, but small ones can be far off, and in four salts with nearly degenerate d orbitals Fe's Mössbauer splittings were mostly 1.6 to 3 times too large."}, "notes": ["The gradients are for atoms at rest. Vzz is the tensor's principal value of largest size. A coupling is the size of eQVzz/h, for the isotope's tabulated quadrupole moment Q (Stone, IAEA, INDC(NDS)-0833, 2021). A site's number counts its element's sites in the structure's order.", "The gradients are those of the magnetic state, whose order, uneven filling of the orbitals or slight distortion can give a site a gradient or an asymmetry that the structure's symmetry forbids. Where it makes a site's atoms differ, the largest is given. An NQR line leaves out the hyperfine field of that order, which would split it.", "The remaining notes are on the crystal's structure and ground state.", "r²SCAN+U can choose the wrong magnetic order, or give one to a crystal that really has none."], "caution": "The crystal's structure or ground state is in some doubt; see the notes after the results.", "values": {"sites": {"Cu": {"Vzz_1e21_V_per_m2": -12.1, "asymmetry": 0.01, "Vzz_axis": "along a", "isotope": "63Cu", "quadrupole_coupling_size_MHz": 64.5, "highest_NQR_line_MHz": 32.3}, "Rh1": {"Vzz_1e21_V_per_m2": null}, "Rh2": {"Vzz_1e21_V_per_m2": 11.4, "asymmetry": 0.03}, "O1": {"Vzz_1e21_V_per_m2": -5.77, "asymmetry": 0.64, "isotope": "17O", "quadrupole_coupling_size_MHz": 3.57, "highest_NQR_line_MHz": 1.0}, "O2": {"Vzz_1e21_V_per_m2": -5.17, "asymmetry": 0.21, "isotope": "17O", "quadrupole_coupling_size_MHz": 3.2, "highest_NQR_line_MHz": 0.952}}}, "structure": {"cell": {"a": 7.229, "b": 9.929, "c": 3.031}, "sites": [["Cu", "2a", 0, 0, 0], ["Rh", "2b", 0.5, 0, 0], ["Rh", "4f", 0.25, 0.25, 0.5], ["O", "4j", 0, 0.1409, 0.5], ["O", "8p", 0.1823, 0.3633, 0]], "relaxed_in": "r²SCAN+U (U = 3 eV on Cu)", "starting_structure": "a calculated one from the Open Quantum Materials Database"}, "ground_state": {"method": "r²SCAN+U", "program": "dft", "energy_above_hull_meV_per_atom": 71, "magnetic_order": "antiferromagnetic", "kind_of_order_is_decided_in_this_method": false}, "notes_on_the_results": {"notes": ["In 10²¹ V/m², Vzz comes out as +2.26 (asymmetry 0.75) at Rh1. That isn't given as a value, since it changes much with the k-points.", "By Löwdin's projections, Cu's d orbitals hold 9.33 electrons, and dxy + dx²−y² − (dxz + dyz)/2 − dz² is −0.58, with z along the axis of Vzz. These counts move charge from anions to cations, so they compare only between sites with like neighbours, and to about 0.03 electron. A positive imbalance makes Vzz more positive, but uneven p orbitals, which aren't counted, often outweigh it.", "At Rh2, O1 and O2, a coarser mesh of k-points may change the gradient by up to a quarter, or by 0.04 × 10²¹ V/m² where it is small.", "The remaining notes are on the crystal's structure and ground state.", "The magnetic order is undecided, since the lowest states are too close to rank with confidence.", "The electrons with a U may settle in several states, and this is the lowest that a search found in this cell.", "The crystal comes out as a metal with its U, which suits insulators: a U favours moments, and an order of charges or orbitals that would open a gap can be missed."]}, "run_times": {"this_property": ["r²SCAN+U single point with electric field gradients, 2 runs (20 atoms, spin-polarised): 33 s (384 k-points) and 2.1 min (1,008 k-points) on 16 vCPUs (AMD EPYC).", "r²SCAN+U single point (20 atoms, 384 k-points, spin-polarised): 58 s on 16 vCPUs (AMD EPYC).", "Together these used 58 vCPU-minutes."]}}